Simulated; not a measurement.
{"formula": "Bi2Te2S", "space_group": "R-3m", "property": "point defect", "of": {"defect": "Te on S's site"}, "method": {"name": "r²SCAN+rVV10 supercell at one k-point, searched from several starting structures in PBEsol, corrected for its size, and set against HSE06's band edges", "program": "VASP 6.6.1, with our DFT code for the band edges and the permittivity, and pydefect 0.10.1 for the correction", "known_error": "This sort of defect wasn't checked systematically, but donors' levels deeper than 0.1 eV were 0.4 eV from measured ones on average, and anion vacancies' 0.6 eV; formation energies were 0.5 eV off for Schottky and Frenkel pairs, nearly all in halides, and a like calculation of neutral oxygen vacancies was 0.8 eV off."}, "notes": ["Charges from +2 to −2 were calculated, in a supercell of 50 atoms whose images lie 11.3 Å apart. There, at one mean-value k-point, away from Γ, VASP relaxed 15 defect structures with PBEsol, and then, with r²SCAN+rVV10, the best at each charge that the defect held. A relaxation stops, often at its first step in the second functional, once it is predicted to gain under 4 meV more in the first or 8 meV in the second, and that gain is counted. One that runs out of steps may have up to 50 meV left. The size correction (after Kumagai and Oba) uses a static permittivity of 16 to 84 by axis.", "An electron that might trap itself beside it wasn't sought. Only the nearest neighbours are listed, so longer bonds may be left out.", "The remaining notes are on the crystal's structure and ground state.", "The ground state's two gaps alone don't show whether spin–orbit coupling has inverted the bands.", "Without spin–orbit coupling, the gap in r²SCAN+rVV10 of a compound of Pb, Bi or Po can be far wider than the real one, as it is in PbTe and Bi₂Te₃.", "With spin–orbit coupling a gap in r²SCAN+rVV10 is usually too narrow, unless the bands are inverted, so it needn't be nearer the real one than the gap without."], "caution": "Some of these results are doubtful; see the notes after them.", "structure": {"cell": {"a": 4.256, "c": 30.538}, "sites": [["Bi", "6c", 0, 0, 0.3901], ["Te", "6c", 0, 0, 0.2185], ["S", "3a", 0, 0, 0]], "relaxed_in": "r²SCAN+rVV10", "starting_structure": "a measured one from the Crystallography Open Database"}, "values": {"host_band_gap_eV": 0.78, "stable_charges": [0], "transition_levels": [], "formation_energy_with_fermi_level_at_valence_band_top_eV": {"0": 0.3}, "formation_energy_with_fermi_level_in_mid_gap_eV": 0.3, "growth_for_these_energies": {"favours_the_defect": "most", "chemical_potentials_from_elements_at_0_K_eV": {"Te": 0.0, "S": -0.36}, "in_equilibrium_with": ["solid Bi₂Te₃ from the Materials Project"]}, "opposite_growth": {"chemical_potentials_from_elements_at_0_K_eV": {"Te": 0.0, "S": -0.28}, "in_equilibrium_with": ["solid Bi₂S₃ from the Materials Project"], "adds_to_formation_energy_eV": 0.08}}, "ground_state": {"method": "r²SCAN+rVV10", "program": "our DFT code", "energy_above_hull_meV_per_atom": 0, "magnetic_order": "none"}, "notes_on_the_results": {"notes": ["Aligned by the mean electrostatic potential, HSE06's valence-band top lies 0.16 eV below r²SCAN+rVV10's, and its conduction-band bottom 0.05 eV above r²SCAN+rVV10's, whose gap is 0.57 eV with the supercell's settings. These values leave out spin–orbit coupling, which narrows the ground state's gap by 0.41 eV. Unless it is said below, a deep level stays put while those edges move, so its depth changes by that edge's shift.", "The defect is neutral at every Fermi level, with no level in the gap.", "At a charge of 0, it has 6 Bi at 3.16 Å, where S had 6 Bi at 3.01 Å.", "With the Fermi level at the valence-band top, the formation energy is 1.57 eV at a charge of +2. By these runs that charge is never stable, and in a larger cell the defect may not keep it.", "The remaining notes are on the crystal's structure and ground state.", "Learned potentials relaxed some other structures of this formula and put them higher, and DFT didn't calculate them, so one may still be lower."]}, "run_times": {"this_property": ["Our DFT code, r²SCAN single point, 2 runs (5 atoms): 3 s (64 k-points) and 5 s (338 k-points) on 4 vCPUs (AMD EPYC).", "Our DFT code, r²SCAN single point with band energies, 3 runs (5 atoms): from 3 s (169 k-points, bands at 3 k-points) to 6 s (169 k-points, bands at 88 k-points) on 4 vCPUs, summing to 14 s.", "Our DFT code, HSE06 single point with band energies (5 atoms, 100 k-points, bands at 3 k-points): 28 s on 16 vCPUs (AMD EPYC).", "Our DFT code, r²SCAN DFPT Γ-point phonons, permittivity and Born charges with their ground state (5 atoms, 338 k-points, further k-points of its own for the field's response): 2.3 min on 4 vCPUs (Intel Xeon 6975P-C).", "pydefect, finite-size charge corrections, 15 runs: 2 to 3 s each on 4 vCPUs (Intel Xeon), summing to 31 s.", "Its runs, timed or not, include those on the perfect crystal, and any on an element, but not those behind its hull of competing phases."]}}